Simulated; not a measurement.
{"formula": "RbV3Cl12", "space_group": "P-3", "property": "magnetic ground state among collinear orders", "method": {"name": "r²SCAN+U+rVV10 (U = 1 eV on V)", "program": "dft", "known_error": "On oxides and halides with a U in our tests, it told rightly whether a magnet has a net moment or is an antiferromagnet in 158 of 184, missed measured ordered moments by 0.3 μB on average, and gave an order to 10 of 11 that really have none. Its competing phases and elements may have used any of our builds. Put on one zero, their energies agreed within 0.13 meV per atom in nine of ten, but about one magnetic run in fifty ended in another state."}, "notes": ["The moments are spins alone, and a site's is that within a sphere whose radius is about 0.4 of its atom's shortest bond.", "A label such as Cl2 counts that element's sites, in the structure's order.", "The polarisation is averaged over about 0.1 eV.", "A U can give moments to a compound with one d electron that really has none, as it does the metal SrVO₃, and VO₂, whose ions really pair.", "With a U, an order of the d orbitals can distort a crystal far more than it really does."], "caution": "Some of these results are doubtful; see the notes after them.", "structure": {"cell": {"a": 12.004, "c": 8.014}, "sites": [["Rb", "2d", "1/3", "2/3", 0.2186], ["V", "6g", 0.094, 0.3732, 0.7427], ["Cl", "6g", 0.0121, 0.5239, 0.2411], ["Cl", "6g", 0.0119, 0.8299, 0.3054], ["Cl", "6g", 0.1939, 0.4038, 0.9803], ["Cl", "6g", 0.2277, 0.7678, 0.541]], "relaxed_in": "r²SCAN+U+rVV10 (U = 1 eV on V)", "starting_structure": "a calculated one from the Alexandria database"}, "values": {"magnetic_order": "ferromagnetic", "kind_of_order_is_decided_in_this_method": true, "net_moment_μB_per_formula_unit": 4.0, "magnetisation_T": 0.093, "site_moments_μB": {"V": 1.2, "Cl2": -0.04}, "spin_polarisation_at_fermi_level_percent": 100, "whole_band_gap_of_the_insulating_spin_eV": 4.1, "list_of_orders": [{"order": "parallel spins", "energy_meV_per_magnetic_atom": 0}, {"order": "spins opposed in none of the V–V pairs at 5.61 Å, 2/3 at 5.62 Å and all at 5.77 Å", "energy_meV_per_magnetic_atom": 4.7}, {"order": "spins opposed in none of the V–V pairs at 5.61 Å, 2/3 at 5.62 Å and none at 5.77 Å", "energy_meV_per_magnetic_atom": 5.0}, {"order": "spins opposed in 1/3 of the V–V pairs at 5.61 Å, 1/3 at 5.62 Å and 1/3 at 5.77 Å", "energy_meV_per_magnetic_atom": 5.8}, {"order": "spins opposed in all of the V–V pairs at 5.61 Å, none at 5.62 Å and none at 5.77 Å", "energy_meV_per_magnetic_atom": 6.6}]}, "ground_state": {"method": "r²SCAN+U+rVV10", "program": "dft", "energy_above_hull_meV_per_atom": 93}, "notes_on_the_results": {"notes": ["By their coarse meshes of k-points, the list's energies can be several meV off.", "The crystal's relaxation moved far from the starting structure.", "The crystal's relaxation began in space group P6_3/m with 32 atoms in the primitive cell, and didn't keep that symmetry.", "This is the lowest state found from 20 collinear starts. The list's distances and energies, per V, are from rougher runs with fewer k-points, on the structure relaxed from parallel spins. With the full k-points, and relaxed only where that promised a gain, the best other state lies 4.7 meV per V higher. The list leaves out further states, from +6.5 up.", "The electrons with a U may settle in several states, and this is the lowest that a search found in this cell. The orbitals with a U have less symmetry than the starting structure, and the atoms were free to follow. A run that starts from free atoms' orbitals, with high parallel spins, ends instead in another metallic state. That lies 13 meV per atom above the lowest state that a search of the orbitals finds, with both on a starting guess that a learned potential had relaxed and DFT hadn't.", "The ground state's Fermi level lies about 0.1 eV above a gap of about 0.3 eV, with 2 electrons between them for every 32 atoms, and about 0.1 eV below a gap of about 1.4 eV, with 4 holes between them for every 32 atoms. It is a half-metal, with its gap in the minority spin.", "The crystal comes out as a metal with its U, which suits insulators: a U favours moments, and an order of charges or orbitals that would open a gap can be missed."]}}